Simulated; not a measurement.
{"formula": "TlSrSeBr", "space_group": "R3m", "property": "relaxed structure and formation energy", "method": {"name": "r²SCAN+rVV10", "program": "our DFT code", "known_error": "On layered crystals in our tests, it missed measured formation enthalpies by 0.08 eV per atom and volumes by 1.9% on average. Its competing phases and elements may have used any of our builds. Put on one zero, their energies agreed within 0.13 meV per atom in nine of ten, but about one magnetic run in fifty ended in another state."}, "notes": ["A learned potential took the relaxation's first steps, and DFT finished it. No distortion of lower symmetry was looked for, except any that an order of spins or orbitals brings, so the crystal may be unstable against one.", "The values with spin–orbit coupling rest on a further run, with no atom moved. All the others leave it out. In our tests on six compounds, our DFT code and VASP differed by 0.01 eV per atom on average in the coupling's effect on the formation energy.", "The hull is built from a list of measured and predicted phases of these elements, in the same method. Most of those were relaxed by a learned potential and then loosely by DFT, which in a few left the potential's cell as it was.", "Without spin–orbit coupling, which lowers free atoms of Tl, Pb, Bi and Po, the cohesive energy is too high.", "Our list of phases has no other structure of this formula, so none was compared.", "Without spin–orbit coupling, the gap in r²SCAN+rVV10 of a halide of Tl or Pb is typically about 10% too narrow.", "With spin–orbit coupling a gap in r²SCAN+rVV10 is usually too narrow, so it needn't be nearer the real one than the gap without."], "values": {"formation_energy_eV_per_atom": -1.645, "energy_above_hull_meV_per_atom": 33, "cohesive_energy_eV_per_atom": 3.77, "band_gap_eV": 2.78, "gap_is_direct": true, "least_direct_gap_eV": 2.78, "density_g_per_cm3": 5.54, "volume_Å3_per_atom": 33.78, "magnetic_order": "none", "formation_energy_with_spin_orbit_eV_per_atom": -1.61, "band_gap_with_spin_orbit_eV": 2.6, "least_direct_gap_with_spin_orbit_eV": 2.6, "dimensions_of_bonding": 2, "is_polar": true, "nearest_neighbours_Å": {"Sr–Se": 3.05, "Sr–Br": 3.1, "Tl–Se": 3.13}, "neighbours": {"Tl": "3 Se at 3.13 Å [TlSe₃ trigonal pyramid]", "Sr": "3 Se at 3.05 Å and 3 Br at 3.10 Å [SrSe₃Br₃ octahedron]", "Se": "3 Sr at 3.05 Å and 3 Tl at 3.13 Å", "Br": "3 Sr at 3.10 Å"}, "lowest_mixture_of_other_formulas": [{"formula": "SrSe", "space_group": "Fm-3m", "share_of_atoms": 0.333, "formation_energy_eV_per_atom": -2.388, "structure_is_from": "the Materials Project"}, {"formula": "Tl5Se2Br", "space_group": "I4/mcm", "share_of_atoms": 0.333, "formation_energy_eV_per_atom": -0.572, "structure_is_from": "the Materials Project"}, {"formula": "TlSr2Br5", "space_group": "P2_1/c", "share_of_atoms": 0.333, "formation_energy_eV_per_atom": -2.073, "structure_is_from": "the Materials Project"}], "energy_above_that_mixture_meV_per_atom": 33}, "structure": {"cell": {"a": 4.411, "c": 24.059}, "sites": [["Tl", "3a", 0, 0, 0], ["Sr", "3a", 0, 0, 0.1881], ["Se", "3a", 0, 0, 0.591], ["Br", "3a", 0, 0, 0.7811]], "relaxed_in": "r²SCAN+rVV10", "before_relaxation": {"source": "a calculated one from the Alexandria database", "space_group": "R3m", "cell": {"a": 4.49, "c": 24.885}, "sites": [["Tl", "3a", 0, 0, 0], ["Sr", "3a", 0, 0, 0.1928], ["Se", "3a", 0, 0, 0.5937], ["Br", "3a", 0, 0, 0.7887]]}}, "notes_on_the_results": {"notes": ["Through its 3 Se, Tl shares edges with 3 Sr, and corners with 6 Tl (Tl–Se–Tl 90°) and 3 Sr. Through its 3 Se and 3 Br, Sr shares edges with 3 Tl and 6 Sr, and corners with 3 Tl.", "The strongest bonds, judged by their lengths, form layers, and the shortest contact between those is Tl–Br at 3.75 Å.", "The formation energy is relative to hcp Tl, fcc Sr (ferromagnetic in r²SCAN+rVV10, unlike the real metal; the moments lower that metal by about 8 meV per Sr atom), trigonal Se and solid Br₂.", "No moments survive from a start with parallel spins.", "The band gap is direct, at the zone-boundary point k = (0, 0, 1.5). Here k is in the reciprocal axes of the conventional cell."]}, "run_times": {"relaxation_and_ground_state": ["The learned potential PET-MAD, first guess at the structure, which DFT may not use (4 atoms): 13 s on 4 vCPUs (AMD EPYC).", "Our DFT code, r²SCAN+rVV10 single point, 2 runs (4 atoms): 6 s (49 k-points) and 8 s (64 k-points, spin-polarised) on 4 vCPUs (Intel Xeon).", "Our DFT code, r²SCAN+rVV10 relaxation, 2 runs (4 atoms): 7 s (338 k-points, 2 steps) and 19 s (64 k-points, 8 steps) on 4 vCPUs (Intel Xeon).", "Our DFT code, r²SCAN+rVV10 single point with band energies, 2 runs (4 atoms, 75 k-points): 11 s (bands at 3 k-points) and 12 s (bands at 50 k-points) on 4 vCPUs (Intel Xeon).", "Our DFT code, r²SCAN+rVV10+SOC single point with band energies (4 atoms, 49 k-points, bands at 8 k-points): 8 s on 4 vCPUs (Intel Xeon).", "Our DFT code, r²SCAN+rVV10+SOC single point with band energies (4 atoms, 49 k-points, with a search for the band edges over many further k-points): 10 s on 16 vCPUs (Intel Xeon).", "Together these used 8.3 vCPU-minutes."]}}